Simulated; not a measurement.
{"formula": "MnCr2Se4", "space_group": "C2/m", "property": "surface energy and band edges", "of": {"face": "(1 0 0)", "terminations": ["half a plane of Mn, with 2 Se at 1.66 Å beneath it as cut", "half a plane of Mn, with 2 Se at 1.61 Å beneath it as cut"]}, "method": {"name": "r²SCAN on a slab, with HSE06 for the band edges that are marked so", "program": "dft", "known_error": "We haven't tested such a face's values against measurement."}, "notes": ["Those differ slightly, which adds to the error of any difference between the runs, and can by itself fail a check.", "The slab was started in the crystal's magnetic order, and no other was tried at the face.", "The moments are sizes, for each element's outermost atoms, however deep those lie. Each is within a sphere whose radius is about 0.4 of its atom's shortest bond, so a change in that bond at the face changes the value by that alone.", "The cut leaves half of one plane on each side, and a face that ends in a whole plane can have very different values.", "The cut breaks 12.7 Mn–Se (2.63 to 2.70 Å) and 2.1 Mn–Cr (3.08 Å) bonds per nm², for the two new faces together.", "The slab's two sides differ, so its energy and stress are their means, and any pair of numbers is in the order of the terminations.", "The slab's atoms weren't shaken in DFT, so any distortion that orders the orbitals at the face may have been missed. In our tests with a U on six faces whose ions have a choice of orbitals, shaking lowered two surface energies, by 12 and 23%.", "The slab is bare and stoichiometric. A learned potential (PET-OMat) chose its cut and starting positions, from which r²SCAN relaxed it, with its middle held. A reconstruction may have been missed.", "The remaining notes are on the crystal's structure and ground state.", "A real form can lie above another if it is made at high pressure or temperature. DFT can also misrank two forms, as r²SCAN puts rutile above anatase, and hcp Co above bcc.", "r²SCAN can choose the wrong magnetic order, or give one to a crystal that really has none."], "caution": "The crystal's structure or ground state is in some doubt; see the notes after the results.", "structure": {"cell": {"a": 13.728, "b": 3.69, "c": 6.399, "beta": 117.77}, "sites": [["Mn", "2a", 0, 0, 0], ["Cr", "4i", 0.2565, 0, 0.2681], ["Se", "4i", 0.132, 0, 0.461], ["Se", "4i", 0.3635, 0, 0.0272]], "relaxed_in": "r²SCAN", "starting_structure": "a calculated one from the Materials Project", "slab": {"atoms": 56, "thickness_A": 24.3, "surface_cell": {"a": 7.38, "b": 7.39, "gamma": 60.0}}}, "values": {"mean_surface_energy_J_per_m2": 0.55, "ionisation_energy_eV": null, "electron_affinity_eV": null, "mean_tensile_surface_stress_averaged_over_directions_N_per_m": -0.1, "outer_atoms_move_out_from_slab_middle_A": [{"Mn": -0.43}, {"Mn": -0.48}], "moment_within_spheres_of_topmost_atoms_μB": [{"Mn": 4.16, "Cr": 2.89}, {"Mn": 4.09, "Cr": 2.91}], "their_moment_within_spheres_in_the_crystal_μB": [{"Mn": 4.3, "Cr": 2.94}, {"Mn": 4.3, "Cr": 2.9}]}, "ground_state": {"method": "r²SCAN", "program": "dft", "energy_above_hull_meV_per_atom": 27, "magnetic_order": "antiferromagnetic"}, "notes_on_the_results": {"notes": ["Once relaxed, the slab seems to have an electric field inside, which tilts its levels from one face to the other. So its levels are unreliable, and aren't given as values.", "The remaining notes are on the crystal's structure and ground state.", "The crystal lies 27 meV per atom above another structure of this formula, one built by analogy with a form of MnCr₂S₄, in space group Fd-3m.", "A non-collinear magnetic order, of which none was calculated, is likely to be lower.", "In its magnetic order, a distortion shifts atoms by up to 0.03 Å, which is averaged out in the structure that is given.", "Without a U, the gap in r²SCAN of a compound with moments on an open d shell can be several times too narrow."]}, "run_times": {"this_property": ["The learned potential PET-OMat, first guess at the structure, which DFT may not use (14 atoms): 9 s on 4 vCPUs (Intel Xeon).", "The learned potential PET-OMat, screening and relaxations of candidate slabs, 3 runs (at most 96 atoms): from 29 s (1 face) to 2.4 min (16 faces) on 16 vCPUs (Intel Xeon), summing to 4.2 min.", "r²SCAN single point, 17 runs (spin-polarised): from 24 s (28 atoms, 10 k-points, cell with vacuum) to 4.2 min (56 atoms, 64 k-points, cell with vacuum) on 16 vCPUs (AMD EPYC), summing to 27 min.", "r²SCAN relaxation in a fixed cell, 6 runs (spin-polarised, cell with vacuum): from 47 s (28 atoms, 12 k-points, 4 steps) to 5.0 min (70 atoms, 8 k-points, 5 steps) on 16 vCPUs (AMD EPYC), summing to 12 min.", "r²SCAN single point with band energies, 4 runs (spin-polarised): from 14 s (14 atoms, 72 k-points, bands at 1 k-point) to 5.9 min (70 atoms, 15 k-points, bands at 17 k-points, cell with vacuum) on 16 vCPUs (AMD EPYC), summing to 14 min.", "r²SCAN single point with band energies (14 atoms, 30 k-points, bands at 1 k-point, spin-polarised): 23 s on 4 vCPUs (AMD EPYC).", "HSE06 single point with band energies (14 atoms, 30 k-points, bands at 7 k-points, spin-polarised): 2.2 min on 16 vCPUs (AMD EPYC).", "PBEsol+U single point, 6 runs (14 atoms, 8 k-points, spin-polarised): 9 to 12 s each on 4 vCPUs (AMD EPYC), summing to 63 s.", "PBEsol+U search for the lowest filling of the orbitals (14 atoms, 8 k-points, spin-polarised, light settings): 78 s on 4 vCPUs (AMD EPYC).", "HSE06 single point with band energies (14 atoms, 30 k-points, bands at 7 k-points, spin-polarised): 8.9 min on 16 vCPUs (AMD EPYC).", "HSE06 single point, 2 runs (28 atoms, spin-polarised, cell with vacuum): 68 min (9 k-points) and 69 min (10 k-points) on 16 vCPUs (AMD EPYC).", "HSE06 single point (42 atoms, 6 k-points, spin-polarised, cell with vacuum): 73 min on 32 vCPUs (AMD EPYC).", "Together these used 94 vCPU-hours.", "These runs were for 3 cuts of its faces together."]}}